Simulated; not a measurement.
{"formula": "Ti5NiSb3", "space_group": "P6_3/mcm", "property": "orbital make-up of the electronic states", "method": {"name": "r²SCAN, with Löwdin's projections of the states", "program": "our DFT code", "known_error": "In our tests on 61 crystals, our DFT code and VASP agreed within 0.05 eV on a centre and 1 point on a share nine times in ten, but another choice of orbitals often changes a share by 10 to 60% of itself, and typically moves a centre by 0.1 eV, or by 0.3 for an early metal's d and 0.7 for a metal's p."}, "notes": ["Our DFT code projects the states on free atoms' orbitals, made orthogonal by Löwdin's method, and our own script averages over energy, so counts and shares are approximate.", "A shell's centre is the mean energy of the middle 80% of its filled states, over all its element's atoms, and its marks are the means around their 10% and 90% points. Its count includes its share of the bonds, so a formally empty shell has one too.", "Energies are from the Fermi level, and states are counted down to −12 eV, or −17 for Ti 3d, Sb 5s and Sb 5p. A shell may have gaps between its marks, so its centre is a mean and needn't be a level. Weight in a distant band can pull a mark far out, and the centre too.", "Densities of states are of both spins, and are converged to about 5%, except beside narrow peaks and in dips. Those at the Fermi level are averaged over about 0.1 eV, so beside a steep edge they take in its tail.", "The rest of the states lies in shells that aren't named, such as most elements' outer s, or in no orbital, as between the atoms. Most metals' empty p shells aren't projected on, so their neighbours' counts and shares take in part of that weight.", "These states are calculated without spin–orbit coupling, which would split Sb 5p."], "caution": "The crystal's structure or ground state is in some doubt; see the notes after the results.", "structure": {"cell": {"a": 8.149, "c": 5.427}, "sites": [["Ti", "4d", "1/3", "2/3", 0], ["Ti", "6g", 0.259, 0, 0.25], ["Ni", "2b", 0, 0, 0], ["Sb", "6g", 0.6139, 0, 0.25]], "relaxed_in": "r²SCAN", "starting_structure": "a calculated one from the Materials Cloud three-dimensional crystals database, as copied in the data set Massive Atomic Diversity"}, "values": {"filled_shells": {"Ti 3d": {"electrons_per_atom": 3.1, "centre_eV": -1.71, "lower_mark_eV": -4.8, "upper_mark_eV": -0.2}, "Ni 3d": {"electrons_per_atom": 8.8, "centre_eV": -2.19, "lower_mark_eV": -3.3, "upper_mark_eV": -0.9}, "Sb 5s": {"electrons_per_atom": 1.5, "centre_eV": -10.48, "lower_mark_eV": -11.7, "upper_mark_eV": -7.2}, "Sb 5p": {"electrons_per_atom": 3.7, "centre_eV": -3.96, "lower_mark_eV": -6.0, "upper_mark_eV": -1.8}}, "states_at_the_fermi_level_per_eV_per_atom": 0.65, "mean_states_per_eV_per_atom_in_ranges_from_the_fermi_level": {"−1.5 to 0 eV": 0.85, "−0.3 to 0 eV": 0.9, "0 to 0.3 eV": 0.44, "0 to 1.5 eV": 0.94}, "shares_at_the_fermi_level_percent": {"Ti 3d": 78, "Ni 3d": 9, "Sb 5p": 4, "the rest": 8}, "states_at_the_fermi_level_per_eV_per_atom_of_its_element": {"Ti 3d": 0.91, "Ni 3d": 0.52, "Sb 5s": 0.009, "Sb 5p": 0.077}}, "ground_state": {"method": "r²SCAN", "program": "our DFT code", "energy_above_hull_meV_per_atom": 4, "magnetic_order": "antiferromagnetic", "kind_of_order_is_decided_in_this_method": false}, "notes_on_the_results": {"notes": ["Within 1.5 eV of the Fermi level the density of states, per eV and atom and averaged over about 0.1 eV, is highest (1.76) at +1.30 eV. Within 1.5 eV of the Fermi level it is lowest (0.40) at +0.25 eV.", "The remaining notes are on the crystal's structure and ground state.", "The magnetic order is undecided, since the lowest states are too close to rank with confidence. DFT often gives a metal weak moments that the real one lacks, so this one's may not be real."]}, "run_times": {"this_property": ["Our DFT code, r²SCAN single point with density of states (36 atoms, 105 k-points, 480-point k-mesh for the density of states, spin-polarised): 3.9 min on 16 vCPUs (AMD EPYC)."]}}